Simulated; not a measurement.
{"formula": "Ca2(CN2)F2", "space_group": "P-3m1", "property": "electronic permittivity and Born charges", "method": {"name": "HSE06 perturbation theory, with the ions held, on the structure from r²SCAN", "program": "dft", "known_error": "In our tests of HSE06 on 19 crystals without moments, the electronic permittivity was typically 2% from the measured one, and at worst 35% too low."}, "notes": ["The indices and the reflectance, at normal incidence, hold well below the gap and above the vibrations, and the polarisability is by Clausius and Mossotti's relation. A single permittivity is a mean over directions, and the single index and the reflectance follow from the mean electronic permittivity. The principal indices are listed lowest first, and the birefringence is their spread.", "Tensors have x along a and y in the plane of a and b, and a Born tensor is that of the atom at its site's listed position, with a row for each direction of the field.", "The structure's stability wasn't tested in HSE06.", "The remaining notes are on the crystal's structure and ground state.", "The gap in r²SCAN is typically 20 to 30% too narrow, by our tests."], "values": {"electronic_permittivity": 2.56, "refractive_index": 1.6, "principal_refractive_indices": [1.532, 1.532, 1.726], "birefringence": 0.193, "reflectance_below_the_gap": 0.053, "electronic_polarisability_Å3_per_formula_unit": 8.06, "electronic_permittivity_tensor": [[2.35, 0, 0], [0, 2.35, 0], [0, 0, 2.98]], "born_charges_e": [{"site": "Ca", "mean": 2.44, "tensor": [[2.34, 0, 0], [0, 2.34, 0], [0, 0, 2.63]]}, {"site": "C", "mean": 1.12, "tensor": [[-0.04, 0, 0], [0, -0.04, 0], [0, 0, 3.46]]}, {"site": "N", "mean": -1.65, "tensor": [[-1.12, 0, 0], [0, -1.12, 0], [0, 0, -2.71]]}, {"site": "F", "mean": -1.35, "tensor": [[-1.2, 0, 0], [0, -1.2, 0], [0, 0, -1.65]]}]}, "structure": {"cell": {"a": 3.751, "c": 8.11}, "sites": [["Ca", "2d", "1/3", "2/3", 0.3005], ["C", "1a", 0, 0, 0], ["N", "2c", 0, 0, 0.1514], ["F", "2d", "1/3", "2/3", 0.5953]], "relaxed_in": "r²SCAN", "starting_structure": "a calculated one, made by putting other elements into a structure from the Materials Project or the Crystallography Open Database and relaxing it with the learned potential PET-OMat"}, "ground_state": {"method": "r²SCAN", "program": "dft", "energy_above_hull_meV_per_atom": 11, "magnetic_order": "none"}, "run_times": {"this_property": ["HSE06 single point (7 atoms, 36 k-points): 5 s on 16 vCPUs (Intel Xeon).", "HSE06 DFPT permittivity and Born charges with their ground state (7 atoms, 36 k-points, further k-points of its own for the field's response): 12 s on 16 vCPUs (AMD EPYC).", "Together these used 4.5 vCPU-minutes."]}}